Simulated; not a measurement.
{"formula": "Ba2Cu3AgAs4", "space_group": "P-4m2", "property": "electric field gradients and quadrupole couplings", "method": {"name": "r²SCAN", "program": "dft", "known_error": "In our tests on 74 crystals, 83 quadrupole couplings of various elements lay typically 10% from the measured ones, and within 25% four times in five, though small ones can be far off."}, "notes": ["The gradients are for atoms at rest. Vzz is the tensor's principal value of largest size. A coupling is the size of eQVzz/h, for the isotope's tabulated quadrupole moment Q (Stone, IAEA, INDC(NDS)-0833, 2021). A site's number counts its element's sites in the structure's order."], "caution": "Some of these results are doubtful; see the notes after them.", "values": {"sites": {"Ba": {"Vzz_1e21_V_per_m2": 1.84, "asymmetry": 0.1, "isotope": "137Ba", "quadrupole_coupling_size_MHz": 10.5, "highest_NQR_line_MHz": 5.25}, "Cu1": {"Vzz_1e21_V_per_m2": 1.1, "asymmetry": 0.0, "Vzz_axis": "along c", "isotope": "63Cu", "quadrupole_coupling_size_MHz": 5.87, "highest_NQR_line_MHz": 2.93}, "Cu2": {"Vzz_1e21_V_per_m2": -1.69, "asymmetry": 0.04, "Vzz_axis": "along c (towards a neighbouring As)", "isotope": "63Cu", "quadrupole_coupling_size_MHz": 8.98, "highest_NQR_line_MHz": 4.49}, "Ag": {"Vzz_1e21_V_per_m2": 1.52, "asymmetry": 0.0}, "As1": {"Vzz_1e21_V_per_m2": -21.1, "asymmetry": 0.0, "isotope": "75As", "quadrupole_coupling_size_MHz": 159, "highest_NQR_line_MHz": 79.4}, "As2": {"Vzz_1e21_V_per_m2": -21.1, "asymmetry": 0.0, "isotope": "75As", "quadrupole_coupling_size_MHz": 159, "highest_NQR_line_MHz": 79.3}, "As3": {"Vzz_1e21_V_per_m2": 3.71, "asymmetry": 0.24, "isotope": "75As", "quadrupole_coupling_size_MHz": 27.9, "highest_NQR_line_MHz": 14.1}}}, "structure": {"cell": {"a": 4.498, "c": 10.256}, "sites": [["Ba", "2g", 0, 0.5, 0.2513], ["Cu", "1a", 0, 0, 0], ["Cu", "2g", 0, 0.5, 0.6128], ["Ag", "1b", 0.5, 0.5, 0], ["As", "1c", 0.5, 0.5, 0.5], ["As", "1d", 0, 0, 0.5], ["As", "2g", 0, 0.5, 0.8614]], "relaxed_in": "r²SCAN", "starting_structure": "a calculated one from the Alexandria database"}, "ground_state": {"method": "r²SCAN", "program": "dft", "energy_above_hull_meV_per_atom": 31, "magnetic_order": "none"}, "notes_on_the_results": {"notes": ["By Löwdin's projections, Cu1's d orbitals hold 9.77 electrons, and dxy + dx²−y² − (dxz + dyz)/2 − dz² is +0.02, with z along the axis of Vzz; Cu2's d orbitals hold 9.69 electrons, and dxy + dx²−y² − (dxz + dyz)/2 − dz² is −0.03, with z along the axis of Vzz. These counts move charge from anions to cations, so they compare only between sites with like neighbours, and to about 0.03 electron. A positive imbalance makes Vzz more positive, but uneven p orbitals, which aren't counted, often outweigh it.", "At Ba, Ag, As1, As2 and As3, a coarser mesh of k-points may change the gradient by up to a quarter, or by 0.04 × 10²¹ V/m² where it is small."]}, "run_times": {"this_property": ["r²SCAN single point with electric field gradients, 2 runs (10 atoms): 24 s (968 k-points) and 40 s (1,960 k-points) on 16 vCPUs (AMD EPYC).", "r²SCAN single point (10 atoms, 432 k-points): 57 s on 4 vCPUs (AMD EPYC).", "Together these used 21 vCPU-minutes."]}}